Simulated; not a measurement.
{"formula": "Ni6InAl", "space_group": "P4/mmm", "property": "relaxed structure and formation energy", "method": {"name": "r²SCAN", "program": "dft", "known_error": "On magnetic metals in our tests, it missed measured formation enthalpies by 0.08 eV per atom and volumes by 2% on average. Its competing phases and elements may have used any of our builds. Put on one zero, their energies agreed within 0.13 meV per atom in nine of ten, but about one magnetic run in fifty ended in another state."}, "notes": ["A learned potential took the relaxation's first steps, and DFT finished it. No distortion of lower symmetry was looked for, except any that an order of spins or orbitals brings, so the crystal may be unstable against one.", "The hull is built from a list of measured and predicted phases of these elements, in the same method. Most of those were relaxed by a learned potential and then loosely by DFT, which in a few left the potential's cell as it was.", "In our tests the cohesive energies of 22 transition metals missed by 0.4 eV per atom on average, and a compound carries its elements' errors in proportion.", "The states at the Fermi level are averaged over about 0.1 eV.", "A label such as Ni1 counts that element's sites, in the structure's order.", "Our list of phases has no other structure of this formula, so none was compared.", "r²SCAN can give a metal moments that are too large, or that the real one lacks, and can choose the wrong order."], "structure": {"cell": {"a": 3.621, "c": 7.203}, "sites": [["Ni", "1a", 0, 0, 0], ["Ni", "1b", 0, 0, 0.5], ["Ni", "4i", 0, 0.5, 0.2657], ["In", "1c", 0.5, 0.5, 0], ["Al", "1d", 0.5, 0.5, 0.5]], "relaxed_in": "r²SCAN", "before_relaxation": {"source": "a calculated one from the Alexandria database", "space_group": "P4/mmm", "cell": {"a": 3.666, "c": 7.27}, "sites": [["Ni", "1a", 0, 0, 0], ["Ni", "1b", 0, 0, 0.5], ["Ni", "4i", 0, 0.5, 0.266], ["In", "1c", 0.5, 0.5, 0], ["Al", "1d", 0.5, 0.5, 0.5]]}}, "values": {"formation_energy_eV_per_atom": -0.227, "energy_above_hull_meV_per_atom": 41, "cohesive_energy_eV_per_atom": 4.47, "band_gap_eV": 0.0, "states_at_fermi_level_per_eV_per_atom": 0.56, "unenhanced_sommerfeld_coefficient_mJ_per_K2_per_mol_of_atoms": 1.32, "density_g_per_cm3": 8.69, "volume_Å3_per_atom": 11.8, "magnetic_order": "ferromagnetic", "kind_of_order_is_decided_in_this_method": true, "net_moment_μB_per_formula_unit": 1.74, "dimensions_of_bonding": 3, "is_polar": false, "nearest_neighbours_Å": {"Ni–Al": 2.48, "Ni–Ni": 2.48, "Ni–In": 2.56}, "neighbours": {"Ni1": "4 In at 2.56 Å and 8 Ni at 2.63 Å [cuboctahedron]", "Ni2": "8 Ni at 2.48 Å and 4 Al at 2.56 Å [cuboctahedron]", "Ni3": "8 Ni (2 at 2.48, 4 at 2.56 and 2 at 2.63 Å), 2 Al at 2.48 Å and 2 In at 2.63 Å [cuboctahedron]", "In": "12 Ni (4 at 2.56 and 8 at 2.63 Å) [cuboctahedron]", "Al": "12 Ni (8 at 2.48 and 4 at 2.56 Å) [cuboctahedron]"}, "shortest_distances_of_other_pairs_Å": {"In–Al": 3.6, "In–In": 3.62, "Al–Al": 3.62}, "lowest_mixture_of_other_formulas": [{"formula": "Ni3Al", "space_group": "Pm-3m", "share_of_atoms": 0.5, "formation_energy_eV_per_atom": -0.424, "structure_is_from": "the Materials Project"}, {"formula": "NiIn", "space_group": "P6/mmm", "share_of_atoms": 0.25, "formation_energy_eV_per_atom": -0.222, "structure_is_from": "the Materials Project"}, {"formula": "Ni", "share_of_atoms": 0.25}], "energy_above_that_mixture_meV_per_atom": 41}, "notes_on_the_results": {"notes": ["The formation energy is relative to ferromagnetic fcc Ni, tetragonal In and fcc Al.", "The relaxed crystal is itself among the listed phases, one built by analogy with a form of Ni₆GaAl."]}, "run_times": {"relaxation_and_ground_state": ["The learned potential PET-OMat, first guess at the structure, which DFT may not use (8 atoms): 11 s on 4 vCPUs (AMD EPYC).", "r²SCAN single point, 10 runs (8 atoms): from 9 s (100 k-points, spin-polarised) to 31 s (968 k-points, spin-polarised) on 4 vCPUs (AMD EPYC), summing to 2.5 min.", "r²SCAN single point, 6 runs (16 atoms, spin-polarised, light settings): from 16 s (256 k-points) to 25 s (243 k-points) on 16 vCPUs (AMD EPYC), summing to 2.0 min.", "r²SCAN relaxation, 2 runs (8 atoms, spin-polarised): 9 s (384 k-points, 5 steps) and 16 s (968 k-points, 4 steps) on 16 vCPUs (AMD EPYC).", "r²SCAN single point, 3 runs (8 atoms, 486 k-points, spin-polarised, light settings): 60 to 86 s each on 4 vCPUs (AMD EPYC), summing to 3.6 min.", "r²SCAN single point with band energies (8 atoms, 968 k-points, bands at 234 k-points, spin-polarised): 16 s on 16 vCPUs (AMD EPYC).", "Together these used 68 vCPU-minutes."]}}